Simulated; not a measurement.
{"formula": "Ca2NiRhSn4", "space_group": "Amm2", "property": "surface energy and work function", "of": {"face": "(0 1 0)", "termination": "Ca2NiRhSn4, with Ca2NiRhSn4 at 2.15 Å beneath it as cut"}, "method": {"name": "r²SCAN on a slab", "program": "dft", "known_error": "In our r²SCAN tests, work functions were 0.2 eV too low on average and up to 0.7 (37 faces of 16 crystals), and five elements' mean surface energies within 21% of measurement; compounds' are untested."}, "notes": ["The slab has no spin, so any moment that Ni would take up at the face is left out.", "The surface stress is rough: in our test on one face of a metal, it went from 0.8 to 1.9 N/m with the mesh and the thickness.", "The cut breaks 19.6 Ca–Sn (3.20 to 3.53 Å), 4.9 Ni–Sn (2.70 Å), 4.9 Rh–Sn (2.73 Å), 4.9 Sn–Sn (3.19 Å), 2.4 Ca–Ni (3.29 Å) and 2.4 Ca–Rh (3.29 Å) bonds per nm², for the two new faces together.", "The slab is bare and stoichiometric. A learned potential (PET-OMat) chose its cut and starting positions, from which r²SCAN relaxed it. A reconstruction may have been missed, and no other thickness was tried.", "The values leave out spin–orbit coupling."], "structure": {"cell": {"a": 7.414, "b": 4.296, "c": 11.02}, "sites": [["Ca", "2a", 0, 0, 0], ["Ca", "2b", 0.5, 0, 0.1267], ["Ni", "2a", 0, 0, 0.2733], ["Rh", "2b", 0.5, 0, 0.8525], ["Sn", "4c", 0.1988, 0, 0.7095], ["Sn", "4c", 0.2924, 0, 0.4138]], "relaxed_in": "r²SCAN", "starting_structure": "a calculated one from the Open Quantum Materials Database", "slab": {"atoms": 40, "thickness_A": 10.7, "surface_cell": {"a": 7.41, "b": 11.02, "gamma": 90.0}}}, "values": {"surface_energy_J_per_m2": 1.0, "work_function_eV": 3.99, "tensile_surface_stress_averaged_over_directions_N_per_m": 1.8, "outer_atoms_move_out_from_slab_middle_A": {"Ca": 0.02, "Ni": -0.26, "Sn": 0.14, "Rh": -0.17}}, "ground_state": {"method": "r²SCAN", "program": "dft", "energy_above_hull_meV_per_atom": 3, "magnetic_order": "none"}, "run_times": {"this_property": ["The learned potential PET-OMat, first guess at the structure, which DFT may not use (8 atoms): 7 s on 4 vCPUs (AMD EPYC).", "The learned potential PET-OMat, screening and relaxations of candidate slabs, 3 runs (at most 112 atoms): from 34 s (1 face) to 3.5 min (14 faces) on 16 vCPUs, summing to 4.8 min.", "r²SCAN relaxation in a fixed cell, 4 runs (cell with vacuum): from 29 s (16 atoms, 81 k-points, 5 steps) to 4.5 min (32 atoms, 35 k-points, 5 steps) on 16 vCPUs, summing to 7.4 min.", "r²SCAN single point, 8 runs: from 28 s (16 atoms, 169 k-points, cell with vacuum) to 4.3 min (32 atoms, 70 k-points, cell with vacuum) on 16 vCPUs, summing to 12 min.", "Together these used 6.5 vCPU-hours.", "These runs were for 4 cuts of its faces together."]}}